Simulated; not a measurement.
{"material": "amorphous Si₅₄H₄₆ at 1.704 g/cm³", "nominal_atomic_percent": {"H": 46.0, "Si": 54.0}, "how_its_cells_were_made": "Learned potentials (NEPs) cooled 6 melts of about 148 atoms (starting temperature 2200 to 2500 K) at 5.1 to 21 K/ps, at the stated density. Of several coolings of each, the amorphous one of lowest energy was annealed by the learned potential PET-MAD. The amorphous ones were 6 from NEP89. VASP, in r²SCAN+rVV10 without spin, then relaxed each glass's atoms at 0 K. Springs hindered gas molecules from forming while it was hot. The density is an input. So fast a quench leaves far more dangling bonds than a real film has, and the composition may really crystallise or unmix.", "cell": "Number 2 of 6. One cell's values scatter about the glass's.", "atoms_in_the_cell": {"H": 68, "Si": 80}, "structure": {"method": "A learned potential's quench, last relaxed in r²SCAN+rVV10 by our DFT code.", "cubic_cell_side_angstrom": 13.116, "positions_angstrom": {"H": [[4.67, 8.51, 6.43], [6.68, 4.36, 7.33], [9.56, 11.91, 4.83], [8.04, 1.6, 1.68], [9.58, 1.86, 3.48], [1.6, 11.04, 5.93], [8.26, 0.03, 0.88], [6.05, 2.62, 1.04], [2.07, 11.71, 3.28], [12.51, 11.88, 5.52], [2.47, 9.38, 6.69], [4.47, 10.1, 3.38], [3.75, 3.07, 5.59], [7.82, 6.68, 11.36], [3.83, 10.27, 10.8], [12.25, 4.55, 4.06], [11.16, 7.66, 9.43], [9.55, 6.08, 7.51], [0.92, 4.61, 5.22], [11.89, 0.66, 3.86], [3.94, 7.93, 4.28], [1.2, 5.14, 11.03], [2.99, 4.2, 11.77], [4.16, 7.12, 9.93], [1.07, 2.07, 1.71], [6.86, 6.89, 6.86], [4.89, 7.7, 11.39], [10.06, 2.06, 0.25], [10.7, 0.53, 1.76], [2.87, 11.96, 10.44], [2.8, 6.3, 8.2], [12.21, 9.05, 6.42], [0.45, 9.32, 4.69], [1.26, 3.2, 8.91], [5.6, 1.34, 6.88], [8.09, 10.44, 9.77], [2.31, 6.3, 3.91], [1.98, 6.28, 12.8], [2.54, 4.09, 3.03], [5.3, 6.03, 8.3], [7.0, 11.16, 4.69], [6.36, 9.71, 1.45], [10.33, 10.52, 3.0], [2.6, 1.49, 6.45], [7.9, 0.51, 4.88], [8.61, 3.37, 8.55], [12.16, 3.1, 0.53], [10.32, 3.51, 4.69], [10.96, 11.05, 6.8], [1.39, 4.85, 7.52], [6.64, 9.22, 7.46], [9.9, 5.77, 4.85], [4.32, 0.81, 4.59], [8.35, 7.91, 8.45], [8.69, 10.55, 7.66], [6.62, 5.93, 4.9], [4.7, 11.9, 6.62], [5.48, 11.74, 2.43], [3.76, 2.47, 2.96], [7.02, 2.48, 5.5], [8.63, 4.19, 0.18], [7.76, 5.68, 9.24], [1.62, 1.3, 4.21], [1.59, 6.79, 6.08], [11.78, 6.35, 6.64], [6.57, 8.89, 4.1], [2.17, 3.55, 0.8], [1.81, 8.29, 11.59]], "Si": [[0.46, 10.99, 12.12], [8.82, 8.14, 0.84], [2.81, 12.54, 9.07], [6.78, 12.78, 11.43], [3.99, 4.53, 5.8], [12.97, 2.69, 8.81], [4.75, 7.48, 1.26], [7.63, 9.96, 4.07], [5.46, 3.85, 0.43], [11.75, 4.65, 9.35], [11.67, 4.43, 1.0], [13.1, 9.18, 3.29], [9.76, 0.32, 8.77], [1.39, 1.1, 5.67], [0.06, 6.03, 10.65], [0.71, 0.68, 1.32], [6.65, 2.87, 4.11], [7.61, 8.12, 7.18], [5.53, 8.55, 12.44], [3.09, 1.12, 11.94], [11.69, 10.27, 0.19], [9.64, 7.0, 4.05], [8.28, 6.32, 2.2], [1.85, 8.76, 1.93], [8.15, 11.88, 0.1], [8.16, 1.99, 8.92], [7.8, 10.09, 1.67], [6.26, 3.68, 11.31], [0.64, 12.11, 6.29], [0.56, 12.04, 8.66], [11.53, 5.98, 12.37], [6.03, 1.37, 8.32], [11.69, 10.86, 2.46], [13.11, 10.09, 9.92], [4.21, 10.48, 12.22], [11.91, 0.06, 2.49], [7.68, 1.84, 11.21], [10.15, 4.47, 11.07], [7.94, 5.18, 10.63], [3.01, 1.7, 9.71], [1.81, 5.32, 6.17], [10.89, 9.57, 6.89], [4.84, 1.52, 3.38], [2.41, 12.24, 1.91], [9.85, 2.21, 11.9], [2.25, 10.43, 0.38], [1.21, 8.07, 10.23], [2.52, 6.73, 0.99], [5.28, 4.65, 7.75], [4.8, 12.75, 12.6], [8.51, 2.55, 2.71], [10.59, 1.16, 6.77], [3.11, 7.53, 8.98], [5.68, 5.0, 4.21], [12.71, 5.3, 2.86], [11.67, 7.39, 2.83], [10.85, 5.39, 7.33], [0.89, 0.24, 12.13], [4.7, 12.87, 1.84], [12.9, 0.69, 10.1], [4.46, 11.31, 7.98], [10.74, 0.28, 10.86], [8.27, 11.97, 7.77], [10.07, 11.41, 12.04], [3.25, 3.29, 12.93], [3.75, 9.13, 7.42], [6.33, 12.26, 9.08], [4.87, 3.08, 9.44], [7.83, 8.3, 11.9], [3.91, 8.77, 3.05], [8.94, 12.96, 5.7], [9.14, 9.8, 10.6], [9.1, 8.77, 5.5], [10.97, 9.14, 9.25], [12.65, 2.18, 6.53], [10.74, 3.42, 6.11], [5.97, 5.65, 1.97], [9.35, 4.37, 1.49], [1.92, 5.41, 2.78], [11.12, 7.96, 0.56]]}}, "density": {"method": "It's an input.", "g_per_cm3": 1.7}, "pressure": {"method": "The static pressure at that density, in r²SCAN+rVV10 by our DFT code.", "known_error": "It was within 1.5 GPa of VASP's in 19 films. It depends on the quench, and isn't a prediction of a deposited film's stress.", "gpa": 0.5}, "thermal_conductivity": {"method": "Calculated by the harmonic theory of Allen and Feldman, in r²SCAN+rVV10 without spin, by our plane-wave PAW DFT code. That relaxed the cell's atoms again at its volume, to 0.003 eV/Å, and found its force constants by perturbation theory, at 500 eV and the k-point (¼, ¼, ¼). They were interpolated to 4×4×4 wavevectors. The long-ranged forces of the Born charges are left out in this cell, where the filled and empty levels at that k-point, which may be a defect's, lie within 0.5 eV, and the levels there are smeared by 0.05 eV. A mode's diffusivity sums its couplings to the others by the heat flux, and we gave that sum's delta function a Gaussian's standard deviation of 1.1 meV, which is four spacings of the lower half of the modes. The modes have Bose–Einstein statistics, and the structure is frozen at every temperature. Anharmonicity, the long free paths of sound waves, any electrons' heat and a film's interfaces are left out.", "known_error": "It failed its check, and can read far too low. For 17 films of silicon nitride, silicon and carbon at room temperature, it gave a median 0.7 of the measured value, and 0.4 to 1.0 for eight in ten. It told them apart no better than one constant does. Hydrogenated silicon came out at a third of the measured value, and a bulk diamond-like carbon at under a tenth. Three carbon films read 0.8 to 1.5 at room temperature, and 0.4 to 0.9 at 100 K.", "at_300_k_w_per_m_k": 0.437, "along_x_y_and_z_at_300_k_w_per_m_k": [0.464, 0.471, 0.377], "by_temperature_w_per_m_k": {"100 K": 0.267, "150 K": 0.338, "200 K": 0.384, "250 K": 0.416, "300 K": 0.437, "400 K": 0.464, "500 K": 0.478, "600 K": 0.487}}, "run_times": ["r²SCAN+rVV10 relaxation, perturbation theory and Allen–Feldman sums in our DFT code (148 atoms): 1,652 s on 16 vCPUs (AMD EPYC)."]}